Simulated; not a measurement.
{"formula": "C10H13NO5", "space_group": "P-1", "property": "refractive index and optical absorption", "method": {"name": "r²SCAN+rVV10 by independent particles, moved to HSE06's gap, without excitons, local fields, phonons or spin–orbit coupling", "program": "dft", "known_error": "In our tests on three crystals of molecules or rare-gas atoms the refractive index was 6 to 9% too high, partly because their relaxed cells are denser than the measured ones."}, "notes": ["Local fields, which are strong in a molecule or a molecular ion, would lower the index most along its bonds, and can halve the birefringence, though they hardly changed a carbonate's.", "The onsets rest on HSE06's gap, which is too narrow in such crystals, and leave out excitons, which lower a real edge and so take back much of that error, or reverse it. In our two tests, that gap lay 0.3 and 0.4 eV above the measured edge of absorption.", "Coordinates of k are in the reciprocal axes of the conventional cell.", "The remaining notes are on the crystal's structure and ground state.", "In a crystal of molecules, the gap in r²SCAN+rVV10 was typically 35 to 45% narrower than by G₀W₀ in our tests."], "values": {"refractive_index_at_long_wavelengths": 1.79, "electronic_permittivity": 3.19, "refractive_index_at_589_nm": 1.86, "refractive_index_at_589_nm_by_polarisation": {"at 33° from b": 1.52, "at 4° from a": 1.91, "at 31° from c": 2.09}, "birefringence_at_long_wavelengths": 0.477, "birefringence_at_589_nm": 0.568, "abbe_number": 14, "onset_of_direct_absorption_at_1_per_μm_eV": 3.49, "onset_above_band_gap_eV": 0.1, "onset_of_direct_absorption_at_10_per_μm_eV": 3.68, "direct_absorption_at_589_nm_per_μm": 0, "efficiency_of_an_ideal_solar_cell_0.5_μm_thick_by_direct_absorption_percent": 1.2}, "structure": {"cell": {"a": 7.525, "b": 7.562, "c": 9.812, "alpha": 79.34, "beta": 87.39, "gamma": 65.99}, "sites": [["C", "2i", 0.0096, 0.1509, 0.1484], ["C", "2i", 0.0561, 0.947, 0.7431], ["C", "2i", 0.1047, 0.7638, 0.9751], ["C", "2i", 0.1383, 0.5805, 0.2013], ["C", "2i", 0.2337, 0.9643, 0.7561], ["C", "2i", 0.2885, 0.7722, 0.9888], ["C", "2i", 0.3212, 0.5787, 0.2199], ["C", "2i", 0.3478, 0.879, 0.8753], ["C", "2i", 0.403, 0.3346, 0.8579], ["C", "2i", 0.397, 0.6743, 0.1158], ["H", "2i", 0.0304, 0.9862, 0.3526], ["H", "2i", -0.0071, 0.7026, 0.5376], ["H", "2i", 0.072, 0.5107, 0.2811], ["H", "2i", 0.1031, 0.3313, 0.9287], ["H", "2i", 0.1465, 0.1646, 0.1563], ["H", "2i", 0.1886, 0.5361, 0.6015], ["H", "2i", 0.2799, 0.0473, 0.6709], ["H", "2i", 0.3155, 0.0361, 0.4315], ["H", "2i", 0.3631, 0.2147, 0.4398], ["H", "2i", 0.3112, 0.7323, 0.4933], ["H", "2i", 0.4026, 0.501, 0.3163], ["H", "2i", 0.4856, 0.8896, 0.8833], ["H", "2i", 0.4845, 0.7266, 0.3933], ["O", "2i", 0.1316, 0.6372, 0.5198], ["O", "2i", 0.2597, 0.181, 0.4126], ["O", "2i", 0.2987, 0.332, 0.9612], ["O", "2i", 0.3535, 0.3481, 0.7345], ["O", "2i", 0.416, 0.7789, 0.4745], ["N", "2i", 0.0377, 0.6702, 0.0837]], "relaxed_in": "r²SCAN+rVV10", "starting_structure": "a measured one from the Crystallography Open Database"}, "ground_state": {"method": "r²SCAN+rVV10", "program": "dft", "energy_above_hull_meV_per_atom": 135, "magnetic_order": "none"}, "notes_on_the_results": {"notes": ["Every transition is moved up by 0.70 eV, which makes the least direct gap 3.49 eV, as in HSE06. The band gap in HSE06 is 3.39 eV, and without phonons nothing is absorbed between the two.", "The transition across r²SCAN+rVV10's least direct gap, at a point near k = (0.25, 0.59, 0.16), is weak: its Kane energy 2|p|²/m is 0.07 eV, as a mean over polarisations. The first transition at that point whose mean Kane energy is 1 eV or more lies 1.77 eV higher.", "Some polarisation reaches 1 per μm at 3.49 eV, and at 4.01 eV all of them do, a spread of 0.52 eV. The first polarisation lies at 9° from a and the last at 42° from b, 89° apart.", "Up to 10 eV, the mean ε₂, smoothed by 0.1 eV, has 5 peaks, of which the lowest in energy and the most prominent are 2.2 at 3.8 eV, 3.5 at 4.3 eV, 4.5 at 5.4 eV and 1.6 at 7.8 eV.", "The remaining notes are on the crystal's structure and ground state.", "Its volume ends 9% smaller than in the measured structure from which it began. The calculation leaves out thermal and zero-point expansion."]}, "run_times": {"this_property": ["HSE06 single point with band energies (58 atoms, 18 k-points, bands at 7 k-points): 25 s on 32 vCPUs (AMD EPYC).", "r²SCAN+rVV10 single point with independent-particle optics (58 atoms, 40 k-points, 217 bands, k·p interpolation between the k-points): 45 s on 16 vCPUs (AMD EPYC).", "r²SCAN+rVV10 single point with independent-particle optics (58 atoms, 40 k-points, 1 k-point for the optics, 79 empty bands): 34 s on 16 vCPUs (AMD EPYC).", "Together these used 34 vCPU-minutes."]}}